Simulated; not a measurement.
{"formula": "BiTaO4", "space_group": "Pnna", "property": "the band gap in LAK, TASK, mTASK or HLE17, semilocal stand-ins for a hybrid", "method": {"name": "a meta-GGA made for gaps, starting from the crystal as relaxed in r²SCAN", "program": "VASP 6.6.1", "settings": {"functional": "LAK"}, "run_in": "LAK", "in_general": "Each meta-GGA is self-consistent on the ground state's structure and magnetic order, without spin–orbit coupling. In our tests against measured gaps, mean errors for s–p semiconductors and wide-gap insulators were: TASK +0.1 and −0.5 eV, mTASK +0.4 and +0.5, LAK −0.2 and −2.4, HLE17 −0.3 and −1.7, and r²SCAN −0.6 and −2.5. All were low for oxides with empty d shells, and TASK averaged −0.7 in oxides and fluorides. VASP gives the levels, and our own scripts find the band edges. Any check in GPAW calls Libxc through a wrapper of our own for LAK and HLE17, and makes some of its PAW files afresh."}, "structure": {"cell": {"a": 5.66, "b": 11.8, "c": 4.984}, "sites": [["Bi", "4c", 0.25, 0, 0.2209], ["Ta", "4d", 0.6363, 0.25, 0.25], ["O", "8e", 0.0848, 0.0977, 0.9123], ["O", "8e", 0.1435, 0.6959, 0.0059]], "relaxed_in": "r²SCAN", "starting_structure": "a measured one from the Crystallography Open Database"}, "values": {"band_gap_in_LAK_in_eV": 3.67, "excess_of_the_least_direct_gap_over_the_band_gap_in_LAK_in_eV": 0.02}, "notes_on_the_results": {"notes": ["Band gap in LAK, by VASP, on the structure that r²SCAN gave: 3.67 eV, indirect, from Γ to a point near k = (0.18, 0, 0). At their nearest, the two edges' k-points lie 0.20 Å⁻¹ apart. The least direct gap is 3.69 eV, at Γ. Here k is in the reciprocal axes of the conventional cell.", "Band gap in r²SCAN itself, by our DFT code in the ground state: 3.54 eV, indirect, from Γ to a point near k = (0.19, 0, 0)."]}, "run_times": {"this_calculation": ["VASP, LAK ground state and band-edge search (24 atoms, 24 k-points): 12 min on 16 vCPUs (AMD EPYC)."]}}